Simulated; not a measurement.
{"formula": "C15H17N3O2S", "space_group": "P-1", "property": "band gap", "method": {"name": "HSE06, without phonons or spin–orbit coupling, but for the values that name the coupling", "program": "dft", "known_error": ""}, "notes": ["Coordinates of k are in the reciprocal axes of the conventional cell."], "structure": {"cell": {"a": 6.899, "b": 8.225, "c": 12.594, "alpha": 88.08, "beta": 76.25, "gamma": 86.63}, "sites": [["C", "2i", 0.1419, 0.3889, 0.384], ["C", "2i", 0.1444, 0.0521, 0.7663], ["C", "2i", 0.1536, 0.7834, 0.9496], ["C", "2i", 0.1643, 0.2741, 0.4625], ["C", "2i", 0.1874, 0.3437, 0.2751], ["C", "2i", 0.2115, 0.8778, 0.7461], ["C", "2i", 0.2197, 0.761, 0.8289], ["C", "2i", 0.2309, 0.1127, 0.4342], ["C", "2i", 0.2549, 0.1854, 0.2449], ["C", "2i", 0.2771, 0.0694, 0.3237], ["C", "2i", 0.2849, 0.7992, 0.645], ["C", "2i", 0.3023, 0.6152, 0.7784], ["C", "2i", 0.3054, 0.8517, 0.534], ["C", "2i", 0.3137, 0.8518, -0.0012], ["C", "2i", 0.3457, 0.4572, 0.8302], ["H", "2i", 0.0132, 0.0897, 0.735], ["H", "2i", 0.018, 0.864, 0.9672], ["H", "2i", 0.0958, 0.5136, 0.4051], ["H", "2i", 0.1028, 0.0752, 0.8537], ["H", "2i", 0.1111, 0.6666, 0.9897], ["H", "2i", 0.1328, 0.3074, 0.5478], ["H", "2i", 0.2034, 0.0707, 0.5934], ["H", "2i", 0.2098, 0.3896, 0.8569], ["H", "2i", 0.2636, 0.1342, 0.7304], ["H", "2i", 0.2602, 0.8648, 0.0871], ["H", "2i", 0.288, 0.1537, 0.1596], ["H", "2i", 0.3297, 0.9463, 0.3011], ["H", "2i", 0.3571, 0.9707, 0.9621], ["H", "2i", 0.4003, 0.4768, 0.903], ["H", "2i", 0.401, 0.5589, 0.6105], ["H", "2i", 0.4475, 0.7698, 0.9842], ["H", "2i", 0.4564, 0.3812, 0.7741], ["O", "2i", 0.0961, 0.6016, 0.2217], ["O", "2i", 0.2164, 0.4247, 0.0958], ["N", "2i", 0.1649, 0.4639, 0.1925], ["N", "2i", 0.2442, 0.011, 0.5221], ["N", "2i", 0.3383, 0.6405, 0.6693], ["S", "2i", 0.3971, 0.7259, 0.4291]], "relaxed_in": "r²SCAN+rVV10", "starting_structure": "a measured one from the Crystallography Open Database"}, "values": {"band_gap_eV": 2.01, "gap_type": "indirect", "valence_top_at": "zone-boundary point k = (0.5, 0.5, 0)", "conduction_bottom_at": "zone-boundary point k = (0, 0, 0.5)", "least_direct_gap_eV": 2.1, "least_direct_gap_at": "zone-boundary point k = (0, 0, 0.5)", "band_gap_with_spin_orbit_eV": 2.01}, "ground_state": {"method": "r²SCAN+rVV10", "program": "dft", "energy_above_hull_meV_per_atom": 244, "band_gap_eV": 1.43, "magnetic_order": "none"}, "notes_on_the_results": {"notes": ["Spin–orbit coupling doesn't change the gap in r²SCAN on this structure, and so is taken not to change HSE06's."]}, "run_times": {"this_property": ["HSE06 single point with band energies (76 atoms, 18 k-points, bands at 6 k-points): 64 s on 32 vCPUs (Intel Xeon).", "r²SCAN single point, 2 runs (76 atoms): 22 s (18 k-points) and 39 s (72 k-points) on 16 vCPUs (Intel Xeon).", "r²SCAN single point with band energies, 2 runs (76 atoms, 18 k-points): 25 s (bands at 45 k-points) and 76 s (bands at 96 k-points) on 16 vCPUs (Intel Xeon).", "r²SCAN+SOC single point with band energies (76 atoms, 18 k-points, with a search for the band edges over many further k-points): 54 s on 16 vCPUs (Intel Xeon).", "Together these used 92 vCPU-minutes.", "Of these, the runs added for a study of the band edges with spin–orbit coupling (methods run: r²SCAN, r²SCAN+SOC) used 58 vCPU-minutes.", "A calculation may also rest on runs that weren't added for it."]}}